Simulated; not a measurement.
{"material": "amorphous SiO₂/largely crystalline HfO₂ with an oxide layer of 50% B and 50% P", "family": "dipole layers between amorphous silica and largely crystalline hafnia", "design": {"dopant": "P", "codopant": "B", "share": 50}, "added_cations_1e14_per_cm2": {"B": 3.63, "P": 3.63}, "method": "Learned potentials made this structure. NEP89 quenched the two films, and PET-MAD relaxed them, and then, with every mass set to 25 u, melted the middle of the stack at 5000 K, held it at 3200 K for 4.5 ps, cooled it to 1400 K in 9 ps and then to 100 K, and relaxed it. r²SCAN at 500 eV (PAW, Γ point, dipole correction) then relaxed it for up to 12 steps, towards 0.12 eV/Å. Atoms tagged 0 stayed where the potentials put them, and those tagged 2 moved as one body. The undoped stacks' and crystalline oxides' values were calculated beforehand in the DFT code, with the same PAW files. A threshold shift is the vacuum step of a blank, which is the same stack with a layer of HfO₂, less this stack's. In trials with P alone, no chain of bonds joined the silica to the hafnia in 3 of 16 cells. The shift of such a cell is that of two separate faces with the oxide between them, and not of a bonded gate stack.", "check_against_measurements": "This method missed its check: for six elements, differences between mean shifts were 0.32 V off, where 0.25 was allowed and predicting no change gives 0.44. That supports a large change's direction, and not its size. The other quantities are unchecked. No measured shift was compared for B. No measured shift was compared for P.", "limits": "There is no silicon channel, gate metal or fixed charge, and the layer was put at the interface by hand. The potentials have no explicit long-range electrostatics. PET-MAD's energies favour large dipoles more than r²SCAN's do, so it probably exaggerates differences between layers. The slab's free faces can set its gap. The melt's height is fixed by an assumed volume for each oxide, which the added thickness mostly repeats.", "note": "This is one small glass. Its step scatters from glass to glass by 0.6 to 1.2 V, depending on the layer, so only the mean of many is a prediction. A state's shares are as the DFT code divides it among the atoms, and another division would give other shares.", "zero_of_the_shifts": "The blank only adds HfO₂ to HfO₂, which should shift nothing, yet its vacuum step lies 0.26 ± 0.05 V from that of the stack with no layer, for an unknown cause. So the zero of these shifts is unsure by about that much, and those from the blank were mostly more negative than the measured ones.", "threshold_shift_of_all_cells_V": {"mean": -0.343, "standard_error": 0.113, "cells": 126, "mean_from_the_stack_with_no_layer": -0.078}, "r2SCAN": {"vacuum_step_hafnia_less_silica_eV": -0.661, "slab_gap_eV": 3.834, "highest_filled_state_shares": {"O": 0.95, "Si": 0.0, "Hf": 0.05, "P": 0.0, "B": 0.0}, "lowest_empty_state_shares": {"O": 0.4, "Si": 0.0, "Hf": 0.59, "P": 0.0, "B": 0.0}, "threshold_shift_V": -1.168, "largest_force_left_eV_per_angstrom": 0.076, "dopants": {"B": {"effective_coordination_number": 3.19, "oxygen_bond_angstrom": 1.396, "share_of_its_oxygens_on_Si": 0.08, "share_of_its_oxygens_on_Hf": 0.67}, "P": {"effective_coordination_number": 3.92, "oxygen_bond_angstrom": 1.535, "share_of_its_oxygens_on_Si": 0.07, "share_of_its_oxygens_on_Hf": 0.64}}, "Si_O_Si_bridges": 47, "oxygens_on_one_Si": 2, "O_O_bonds": 0}, "structure_from_the_learned_potentials": {"cell_angstrom": [10.5, 10.5, 29.0], "elements": "O O Si O O Si O O O O Si Si O Si O O Si Si Si O Si O O O Si Si O O O O Si Si O O O O Si O O O O O Si O Si Si O Si O O O O Si O O O O O O O O Si O Si Si Si O O Si O O O O O Hf O O O O O O Hf Hf Hf Hf O Hf Hf O O O O O O O Hf O Hf O O O O O O Hf O Hf Hf O O Hf O Hf O O O O O Hf Hf Hf O O Hf O O O Hf O O O Hf Hf O O Hf O O O O Hf Hf O O O P O O O O P O B B O O B O B O O O O O P O P O", "tags": "100111001101111001110010100101000110100000010100001100010110011111110101211221212111122111112222212112211222112221221111111122221112212212112222111111111111111111111111", "positions_angstrom": [[10.258, 5.501, 10.279], [4.109, 6.675, 7.14], [1.584, 4.051, 7.664], [9.174, 9.71, 11.911], [7.348, 5.955, 10.599], [1.025, 4.499, 10.589], [2.352, 7.379, 5.387], [8.678, 5.124, 7.281], [3.615, 2.12, 9.806], [8.715, 3.349, 9.355], [1.629, 8.667, 6.108], [8.879, 5.74, 11.171], [1.093, 8.881, 12.304], [1.557, 8.994, 9.246], [6.587, 9.843, 11.749], [1.655, 8.47, 7.734], [7.398, 9.168, 8.197], [2.647, 8.665, 11.848], [7.989, 10.421, 11.094], [3.41, 2.804, 12.351], [3.836, 0.393, 5.965], [2.869, 3.189, 7.196], [3.131, 7.364, 12.646], [0.127, 3.354, 7.499], [3.526, 5.969, 11.973], [7.943, 5.652, 5.917], [7.91, 9.407, 5.097], [0.098, 8.703, 9.918], [6.96, 10.434, 7.276], [2.611, 8.271, 10.262], [5.672, 6.67, 7.56], [6.789, 10.482, 5.656], [5.194, 10.15, 5.415], [2.039, 0.06, 9.264], [3.774, 9.814, 12.16], [5.534, 3.272, 6.322], [10.194, 8.538, 11.509], [0.074, 8.82, 5.62], [6.182, 8.06, 8.256], [6.534, 6.389, 6.229], [7.602, 4.289, 5.044], [2.514, 9.981, 5.714], [3.943, 3.288, 5.966], [4.68, 10.204, 9.814], [9.007, 8.393, 5.822], [5.106, 10.386, 11.376], [3.984, 0.674, 7.571], [2.973, 6.073, 6.134], [8.116, 2.613, 6.947], [3.692, 1.853, 5.212], [0.288, 3.079, 11.012], [1.844, 4.32, 9.231], [9.042, 3.619, 7.795], [3.614, 4.779, 5.312], [7.008, 1.477, 5.011], [4.629, 6.198, 10.797], [8.846, 6.849, 5.27], [2.163, 5.157, 11.594], [8.669, 4.232, 11.848], [8.65, 8.45, 7.421], [5.913, 5.393, 8.528], [3.555, 0.656, 9.101], [8.41, 1.525, 11.183], [9.137, 2.961, 10.887], [4.458, 2.636, 11.099], [5.88, 5.338, 10.165], [9.378, 7.145, 11.872], [5.457, 3.855, 10.696], [7.038, 2.917, 5.781], [7.896, 9.832, 9.58], [1.665, 5.462, 6.886], [5.436, 1.455, 11.54], [0.5, 5.976, 23.982], [2.31, 2.155, 14.436], [10.376, 6.023, 18.637], [8.141, 7.717, 21.974], [5.42, 0.722, 22.169], [7.154, 6.926, 17.222], [8.185, 2.465, 23.928], [5.247, 8.33, 18.835], [0.495, 2.476, 23.987], [0.08, 9.246, 18.842], [3.19, 7.775, 19.621], [7.227, 7.778, 19.209], [7.44, 4.802, 16.555], [0.493, 9.478, 23.989], [6.893, 4.216, 23.555], [2.909, 4.06, 19.8], [9.367, 9.573, 20.377], [4.889, 0.334, 18.767], [9.227, 7.643, 18.534], [9.406, 5.629, 20.328], [8.141, 4.214, 21.97], [8.185, 9.462, 23.934], [5.42, 4.221, 22.165], [1.643, 7.727, 23.56], [0.17, 0.724, 22.171], [3.059, 0.826, 19.841], [2.89, 7.733, 21.973], [1.588, 2.205, 20.029], [9.236, 2.591, 20.308], [8.14, 0.713, 21.975], [5.42, 7.724, 22.167], [8.947, 4.394, 18.075], [0.122, 2.669, 18.75], [0.168, 7.726, 22.173], [4.305, 2.472, 22.454], [6.891, 7.717, 23.558], [4.282, 2.574, 20.36], [4.025, 3.892, 15.119], [1.641, 0.726, 23.563], [8.19, 5.961, 23.928], [9.556, 2.471, 22.457], [6.831, 2.347, 19.855], [5.744, 2.47, 23.982], [2.936, 9.478, 23.933], [3.099, 4.77, 17.399], [1.094, 4.506, 19.194], [7.778, 4.3, 19.898], [2.706, 2.843, 16.305], [8.168, 0.723, 19.831], [8.648, 6.174, 15.644], [6.216, 4.116, 17.975], [5.421, 2.277, 18.389], [2.891, 4.224, 21.969], [2.941, 5.976, 23.924], [2.938, 2.479, 23.931], [9.558, 5.97, 22.456], [4.131, 9.505, 20.431], [7.163, 1.556, 17.434], [3.723, 5.906, 20.166], [9.554, 9.473, 22.46], [6.89, 0.716, 23.56], [6.801, 6.024, 19.895], [5.747, 5.97, 23.979], [4.308, 5.973, 22.451], [3.23, 7.29, 17.618], [0.17, 4.221, 22.171], [1.176, 7.449, 19.364], [8.716, 0.536, 15.779], [1.646, 4.224, 23.558], [4.304, 9.474, 22.458], [5.743, 9.469, 23.986], [2.891, 0.73, 21.976], [4.48, 1.4, 13.93], [4.478, 5.266, 14.771], [4.416, 5.365, 13.236], [5.881, 5.506, 15.257], [6.654, 9.729, 20.026], [0.867, 2.703, 16.919], [8.811, 9.646, 16.579], [9.899, 0.796, 18.632], [5.329, 9.632, 19.459], [5.102, 1.38, 15.111], [1.994, 9.835, 19.076], [10.289, 9.409, 16.776], [8.024, 7.228, 16.188], [4.589, 1.717, 16.315], [3.341, 2.138, 13.574], [7.922, 2.999, 15.569], [6.464, 1.011, 15.037], [3.38, 6.259, 15.386], [8.211, 8.539, 15.675], [3.329, 2.466, 18.258], [2.645, 6.14, 16.841], [1.135, 6.174, 16.76], [7.55, 1.583, 15.974], [7.989, 9.716, 17.855]]}, "structure_after_r2SCAN": {"cell_angstrom": [10.5, 10.5, 29.0], "elements": "O O Si O O Si O O O O Si Si O Si O O Si Si Si O Si O O O Si Si O O O O Si Si O O O O Si O O O O O Si O Si Si O Si O O O O Si O O O O O O O O Si O Si Si Si O O Si O O O O O Hf O O O O O O Hf Hf Hf Hf O Hf Hf O O O O O O O Hf O Hf O O O O O O Hf O Hf Hf O O Hf O Hf O O O O O Hf Hf Hf O O Hf O O O Hf O O O Hf Hf O O Hf O O O O Hf Hf O O O P O O O O P O B B O O B O B O O O O O P O P O", "tags": "100111001101111001110010100101000110100000010100001100010110011111110101211221212111122111112222212112211222112221221111111122221112212212112222111111111111111111111111", "positions_angstrom": [[10.332, 5.472, 10.352], [4.109, 6.675, 7.14], [1.584, 4.051, 7.664], [9.215, 9.687, 11.902], [7.394, 5.876, 10.59], [1.09, 4.446, 10.613], [2.352, 7.379, 5.387], [8.678, 5.124, 7.281], [3.628, 2.075, 9.798], [8.748, 3.353, 9.362], [1.629, 8.667, 6.108], [8.919, 5.691, 11.195], [1.124, 8.811, 12.312], [1.571, 8.957, 9.26], [6.627, 9.772, 11.739], [1.655, 8.47, 7.734], [7.398, 9.168, 8.197], [2.68, 8.607, 11.854], [8.02, 10.392, 11.094], [3.492, 2.578, 12.374], [3.836, 0.393, 5.965], [2.869, 3.189, 7.196], [3.164, 7.295, 12.635], [0.127, 3.354, 7.499], [3.611, 5.919, 11.959], [7.943, 5.652, 5.917], [7.91, 9.407, 5.097], [0.117, 8.65, 9.927], [6.96, 10.434, 7.276], [2.626, 8.219, 10.264], [5.672, 6.67, 7.56], [6.789, 10.482, 5.656], [5.194, 10.15, 5.415], [2.047, 0.023, 9.285], [3.823, 9.757, 12.148], [5.534, 3.272, 6.322], [10.219, 8.495, 11.519], [0.074, 8.82, 5.62], [6.182, 8.06, 8.256], [6.534, 6.389, 6.229], [7.602, 4.289, 5.044], [2.514, 9.981, 5.714], [3.943, 3.288, 5.966], [4.68, 10.126, 9.783], [9.007, 8.393, 5.822], [5.151, 10.31, 11.332], [3.984, 0.674, 7.571], [2.973, 6.073, 6.134], [8.116, 2.613, 6.947], [3.692, 1.853, 5.212], [0.335, 3.03, 11.01], [1.864, 4.312, 9.225], [9.042, 3.619, 7.795], [3.614, 4.779, 5.312], [7.008, 1.477, 5.011], [4.677, 6.2, 10.765], [8.846, 6.849, 5.27], [2.282, 5.034, 11.606], [8.719, 4.184, 11.866], [8.65, 8.45, 7.421], [5.913, 5.393, 8.528], [3.562, 0.609, 9.102], [8.455, 1.492, 11.165], [9.182, 2.928, 10.887], [4.502, 2.56, 11.08], [5.909, 5.304, 10.16], [9.376, 7.118, 11.877], [5.449, 3.83, 10.702], [7.038, 2.917, 5.781], [7.915, 9.82, 9.574], [1.665, 5.462, 6.886], [5.528, 1.381, 11.402], [0.793, 5.836, 23.908], [2.649, 1.627, 14.498], [10.658, 5.855, 18.586], [8.433, 7.577, 21.899], [5.713, 0.582, 22.094], [7.41, 6.778, 17.064], [8.478, 2.326, 23.853], [5.51, 8.194, 18.729], [0.788, 2.336, 23.913], [0.352, 9.07, 18.767], [3.454, 7.65, 19.588], [7.499, 7.655, 19.062], [7.672, 4.629, 16.479], [0.786, 9.339, 23.914], [7.186, 4.077, 23.481], [3.207, 3.932, 19.732], [9.647, 9.413, 20.296], [5.172, 0.194, 18.643], [9.504, 7.459, 18.434], [9.704, 5.457, 20.263], [8.434, 4.075, 21.895], [8.478, 9.322, 23.859], [5.713, 4.082, 22.091], [1.935, 7.587, 23.485], [0.463, 0.584, 22.097], [3.356, 0.667, 19.753], [3.183, 7.593, 21.898], [1.892, 2.046, 19.995], [9.522, 2.465, 20.214], [8.433, 0.574, 21.901], [5.713, 7.585, 22.093], [9.187, 4.341, 17.958], [0.44, 2.48, 18.736], [0.461, 7.587, 22.098], [4.598, 2.332, 22.38], [7.184, 7.577, 23.484], [4.574, 2.444, 20.26], [3.607, 3.888, 14.798], [1.933, 0.587, 23.488], [8.483, 5.821, 23.854], [9.849, 2.331, 22.382], [7.118, 2.187, 19.802], [6.037, 2.33, 23.908], [3.229, 9.338, 23.858], [3.435, 4.607, 17.346], [1.395, 4.34, 19.127], [8.045, 4.175, 19.811], [2.905, 2.633, 16.238], [8.449, 0.586, 19.761], [8.659, 5.973, 15.307], [6.53, 3.993, 18.007], [5.712, 2.153, 18.324], [3.184, 4.085, 21.895], [3.234, 5.837, 23.849], [3.231, 2.34, 23.856], [9.851, 5.831, 22.382], [4.448, 9.383, 20.348], [7.51, 1.378, 17.423], [4.002, 5.774, 20.117], [9.847, 9.334, 22.385], [7.182, 0.577, 23.485], [7.115, 5.926, 19.817], [6.04, 5.83, 23.905], [4.601, 5.834, 22.376], [3.473, 7.127, 17.619], [0.463, 4.082, 22.097], [1.438, 7.299, 19.325], [9.054, 0.357, 15.711], [1.938, 4.084, 23.483], [4.596, 9.334, 22.383], [6.036, 9.33, 23.911], [3.184, 0.591, 21.901], [4.899, 1.419, 13.867], [4.518, 5.072, 14.682], [4.607, 5.358, 13.17], [5.899, 4.922, 15.254], [6.946, 9.597, 19.897], [1.092, 2.562, 16.866], [9.128, 9.434, 16.46], [10.185, 0.623, 18.562], [5.613, 9.495, 19.343], [5.52, 1.427, 15.045], [2.267, 9.675, 19.029], [10.601, 9.196, 16.682], [8.205, 7.052, 15.96], [5.062, 1.965, 16.196], [3.607, 1.893, 13.588], [8.277, 2.82, 15.557], [6.806, 0.857, 15.025], [3.676, 6.22, 15.39], [8.526, 8.365, 15.512], [3.576, 2.225, 18.156], [2.931, 5.976, 16.821], [1.424, 5.971, 16.716], [7.906, 1.409, 15.961], [8.285, 9.501, 17.717]]}, "run_times": ["melt and quench of 2 cells with the learned potential PET-MAD, 64 runs (168 atoms): 2,124 to 6,098 s each on 4 vCPUs (AMD EPYC, Intel Xeon).", "r²SCAN relaxation, 128 runs (168 atoms): 118 to 1,279 s each on 16 vCPUs (AMD EPYC, Intel Xeon).", "HSE06 single point, 4 runs (168 atoms): 417 to 1,063 s each on 16 vCPUs (AMD EPYC, Intel Xeon)."]}